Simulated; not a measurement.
{"formula": "Cs2Li2HfTe4", "space_group": "C222", "property": "relaxed structure and formation energy", "method": {"name": "r²SCAN+rVV10", "program": "dft"}, "notes": ["A learned potential took the relaxation's first steps, and DFT finished it. No distortion of lower symmetry was looked for, except any that an order of spins or orbitals brings, so the crystal may be unstable against one.", "The values with spin–orbit coupling rest on a further run, with no atom moved. All the others leave it out.", "The hull is built from a list of measured and predicted phases of these elements, in the same method. Most of those were relaxed by a learned potential and then loosely by DFT, which in a few left the potential's cell as it was.", "In our tests the cohesive energies of 22 transition metals missed by 0.4 eV per atom on average, and a compound carries its elements' errors in proportion.", "A label such as Li1 counts that element's sites, in the structure's order.", "The formation energy is relative to bcc Cs, bcc Li, hcp Hf and trigonal Te.", "Our list of phases has no other structure of this formula, so none was compared.", "The gap in r²SCAN+rVV10 is typically 20 to 30% too narrow, by our tests."], "structure": {"cell": {"a": 6.691, "b": 14.923, "c": 6.681}, "sites": [["Cs", "4k", 0.25, 0.25, 0.2625], ["Li", "2a", 0, 0, 0], ["Li", "2c", 0.5, 0, 0.5], ["Hf", "2b", 0, 0.5, 0], ["Te", "8l", 0.2387, 0.3983, 0.7627]], "relaxed_in": "r²SCAN+rVV10", "before_relaxation": {"source": "a calculated one, made by putting other elements into a structure from the Materials Project or the Crystallography Open Database and relaxing it with the learned potential PET-OMat", "space_group": "C222", "cell": {"a": 6.769, "b": 15.515, "c": 6.765}, "sites": [["Cs", "4k", 0.25, 0.25, 0.254], ["Li", "2a", 0, 0, 0], ["Li", "2c", 0.5, 0, 0.5], ["Hf", "2b", 0, 0.5, 0], ["Te", "8l", 0.2351, 0.3999, 0.766]]}}, "values": {"formation_energy_eV_per_atom": -1.224, "energy_above_hull_meV_per_atom": 0, "cohesive_energy_eV_per_atom": 3.61, "band_gap_eV": 2.12, "gap_is_direct": false, "least_direct_gap_eV": 2.3, "density_g_per_cm3": 4.82, "volume_Å3_per_atom": 37.06, "magnetic_order": "none", "formation_energy_with_spin_orbit_eV_per_atom": -1.221, "band_gap_with_spin_orbit_eV": 2.07, "least_direct_gap_with_spin_orbit_eV": 2.26, "dimensions_of_bonding": 3, "is_polar": false, "nearest_neighbours_Å": {"Hf–Te": 2.71, "Li–Te": 2.81, "Cs–Te": 3.95}, "neighbours": {"Cs": "8 Te (2 at 3.95, 4 at 4.01 and 2 at 4.08 Å) [CsTe₈ cube]", "Li1": "4 Te at 2.81 Å and 2 Hf at 3.35 Å [LiTe₄ tetrahedron, angles 103 to 115°]", "Li2": "4 Te at 2.82 Å and 2 Hf at 3.34 Å [LiTe₄ tetrahedron, angles 103 to 115°]", "Hf": "4 Te at 2.71 Å and 4 Li (2 at 3.34 and 2 at 3.35 Å) [HfTe₄ tetrahedron]", "Te": "1 Hf at 2.71 Å, 2 Li at 2.81 and 2.82 Å and 4 Cs (1 at 3.95, 2 at 4.01 and 1 at 4.08 Å)"}, "lowest_mixture_of_other_formulas": [{"formula": "Cs2HfTe3", "space_group": "Cmcm", "share_of_atoms": 0.667, "formation_energy_eV_per_atom": -1.227, "structure_is_from": "Alexandria"}, {"formula": "Li2Te", "space_group": "Fm-3m", "share_of_atoms": 0.333, "formation_energy_eV_per_atom": -1.178, "structure_is_from": "the Materials Project"}], "energy_above_that_mixture_meV_per_atom": -14}, "notes_on_the_results": {"notes": ["Through its 4 Te, each Li shares edges with 2 Hf, and corners with 4 Li (Li–Te–Li 114°). Through its 4 Te, Hf shares edges with 4 Li. That count leaves out Cs.", "The relaxed crystal is itself among the listed phases, one from OQMD.", "No moments survive from a start with parallel spins.", "The band gap is indirect, from the zone-boundary point k = (0, 0, 0.5) to the zone-boundary point k = (0, 1, 0). The least direct gap lies at the zone-boundary point k = (0, 0, 0.5). Here k is in the reciprocal axes of the conventional cell."], "on_the_method": {"known_error": "On compounds with a large volume per atom in our tests, it missed measured formation enthalpies by 0.06 eV per atom and volumes by 1.7% on average. Its competing phases and elements may have used any of our builds. Put on one zero, their energies agreed within 0.13 meV per atom in nine of ten, but about one magnetic run in fifty ended in another state."}}, "run_times": {"relaxation_and_ground_state": ["The learned potential PET-MAD, first guess at the structure, which DFT may not use (9 atoms): 16 s on 4 vCPUs (Intel Xeon).", "r²SCAN+rVV10 single point, 2 runs (9 atoms): 13 s (3×3×3 k-mesh) and 27 s (36 k-points, spin-polarised) on 4 vCPUs (Intel Xeon).", "r²SCAN+rVV10 relaxation (9 atoms, 36 k-points, 6 steps): 34 s on 4 vCPUs (Intel Xeon).", "r²SCAN+rVV10 relaxation (9 atoms, 128 k-points, 2 steps): 17 s on 16 vCPUs (Intel Xeon).", "r²SCAN+rVV10 single point with band energies (9 atoms, 36 k-points, bands at 51 k-points): 6 s on 16 vCPUs (AMD EPYC).", "r²SCAN+rVV10 single point with band energies, 2 runs (9 atoms, 36 k-points): 14 s (bands at 8 k-points) and 22 s (bands at 16 k-points) on 4 vCPUs (Intel Xeon).", "r²SCAN+rVV10+SOC single point with band energies (9 atoms, 3×3×3 k-mesh, bands at 10 k-points): 7 s on 16 vCPUs (AMD EPYC).", "Together these used 16 vCPU-minutes."]}}